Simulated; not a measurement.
{"formula": "Li2O", "space_group": "Pnma", "property": "point defect", "of": {"defect": "Yb on Li's site", "site": ["Li", "4c", 0.011, 0.25, 0.159]}, "method": {"name": "r²SCAN supercell at one k-point, searched from several starting structures in PBEsol, corrected for its size, and set against HSE06's band edges", "program": "VASP 6.6.1, with our DFT code for the band edges and the permittivity, and pydefect 0.10.1 for the correction", "known_error": "Levels of a 4f shell weren't checked against measurement, but in r²SCAN Eu's lay 1.1 and 2.9 eV nearer the valence band, in two crystals, than an empirical model of spectra puts them; formation energies were 0.5 eV off for Schottky and Frenkel pairs, nearly all in halides, and a like calculation of neutral oxygen vacancies was 0.8 eV off."}, "notes": ["Only the nearest neighbours are listed, so longer bonds may be left out.", "The remaining notes are on the crystal's structure and ground state.", "The gap in r²SCAN is typically 20 to 30% too narrow, by our tests."], "caution": "Some of these results are doubtful; see the notes after them.", "values": {"stable_charges": null, "transition_levels": null, "formation_energy_with_fermi_level_at_valence_band_top_eV": null, "formation_energy_with_fermi_level_in_mid_gap_eV": null}, "structure": {"cell": {"a": 5.054, "b": 3.089, "c": 5.813}, "sites": [["Li", "4c", 0.011, 0.25, 0.159], ["Li", "4c", 0.141, 0.25, 0.5799], ["O", "4c", 0.2541, 0.25, 0.9005]], "relaxed_in": "r²SCAN", "starting_structure": "a calculated one from the Materials Cloud three-dimensional crystals database, as copied in the data set Massive Atomic Diversity"}, "ground_state": {"method": "r²SCAN", "program": "our DFT code", "energy_above_hull_meV_per_atom": 89, "magnetic_order": "none"}, "notes_on_the_results": {"notes": ["Charges from +2 to −3 were calculated, in a supercell of 96 atoms whose images lie 9.9 Å apart. There, at one mean-value k-point, away from Γ, VASP relaxed 22 defect structures with PBEsol, and then, with r²SCAN, the best at each charge that the defect held. A relaxation stops, often at its first step in the second functional, once it is predicted to gain under 4 meV more in the first or 8 meV in the second, and that gain is counted. One that runs out of steps may have up to 50 meV left. The size correction (after Kumagai and Oba) uses a static permittivity of 11.6 to 14.8 by axis. Of two sites it is on the one that is lowest at a charge of +1, by 0.36 eV in PBEsol. Its other charges were started only there, and on another site its levels may differ.", "The band edges are HSE06's, by our DFT code, 7.5 eV apart. Aligned by the mean electrostatic potential, HSE06's valence-band top lies 0.83 eV below r²SCAN's, and its conduction-band bottom 0.07 eV above r²SCAN's, whose gap is 6.59 eV with the supercell's settings. Unless it is said below, a deep level stays put while those edges move, so its depth changes by that edge's shift.", "The defect's levels aren't settled, since at a charge of +2 a run didn't finish or didn't settle, and at a charge of −3 the whole cell rearranged. Started from the same rearrangement, the perfect supercell gains nothing that matters in PBEsol, so the rearrangement is the defect's own, and reaches too far for this cell.", "The study goes on without counting those runs of the defect, so none of the numbers below is settled. That leaves no calculated state at a charge of +2 and −3, though one there may be stable. It may lie far lower, so any formation energy below may be far too high, and any charge beyond those that were calculated is a guess. As the Fermi level rises through the gap, the defect's charge goes from +1 to 0, then −1, then −2. (+1/0) lies 6.30 eV above the valence-band top and 1.19 eV below the conduction-band bottom. (0/−1) lies 6.44 eV above the valence-band top and 1.05 eV below the conduction-band bottom. (−1/−2) lies 6.56 eV above the valence-band top and 0.93 eV below the conduction-band bottom.", "At a charge of +1, it has 5 O at 2.14 to 2.35 Å and 6 Li at 2.47 to 2.58 Å, where Li had 5 O at 1.94 to 2.40 Å and 6 Li at 2.30 to 2.53 Å. At a charge of 0, with one unpaired electron and 58% of the atoms' spin on one Yb and two Li, it has 5 O at 2.21 to 2.56 Å and 7 Li at 2.49 to 2.68 Å, where Li had 5 O at 1.94 to 2.40 Å and 7 Li at 2.30 to 2.53 Å. At a charge of −1, it has 4 O at 2.23 to 2.63 Å and 7 Li at 2.55 to 2.71 Å, where Li had 4 O at 1.94 to 2.40 Å and 7 Li at 2.30 to 2.41 Å, and lies 0.4 Å off the site, and 2 Li atoms have moved 0.7 to 0.9 Å away from the defect's site. At a charge of −2, with one unpaired electron and 40% of the atoms' spin on three Li, it has 3 O at 2.21 to 2.26 Å and 6 Li at 2.57 to 2.65 Å, where Li had 3 O at 1.94 to 2.07 Å and 7 Li at 2.30 to 2.41 Å (of which 1 Li is now 2.75 Å away), and lies 0.5 Å off the site, and one Li atom has moved 1.1 Å away from the defect's site.", "Formation energy, not settled: 2.28 eV with the Fermi level in mid-gap (−1.47 eV at the valence-band top and 2.85 eV at the conduction-band bottom), under the conditions of growth that favour the defect most, with chemical potentials, counted from the elements at 0 K, of −0.72 eV for Yb and 0.00 eV for Li, in equilibrium with elemental Li and solid LiYb₃O₄ (structure by analogy). Where the energy is below zero, the defect would form until it had moved the Fermi level.", "At a charge of 0 the defect can capture a hole from the valence-band top, which frees 6.30 eV. Its luminescence isn't settled, since its levels aren't, so these numbers are only for information. The atoms then move, by 4.9 amu^½ Å in mass-weighted distance, and give 1.92 eV to phonons, so the emission peaks at 4.37 eV. Of that relaxation, 0.55 eV is the correction for the cell's size, mostly for the ions' polarisation beyond it. The motion and its forces are only those within the cell. By the forces that set off that motion, the phonons' mean energy is 51 meV, and so the Huang–Rhys factor is 37. That makes the band 0.74 eV wide at half its height in the cold, and 0.85 eV at 300 K. The two states' parabolas cross 2.5 eV up, which is the classical barrier to capture without light. Any error in HSE06's gap passes into these energies.", "At a charge of +2 and −3 at least one starting structure didn't settle, or rearranged the whole cell, and is left out. Where Yb has a partly filled d or f shell, its levels are less sure, since r²SCAN misplaces such a shell. Spin–orbit coupling is left out, though it is strong in the f shell of Yb.", "These further numbers aren't settled. A state at a charge of −3 isn't counted, since the whole cell rearranged. If it is counted, then by r²SCAN's own states, at +1, 0, −1, −2 and −3, (−1/−3) lies 1.03 eV below the conduction-band bottom.", "The remaining notes are on the crystal's structure and ground state.", "The crystal lies 89 meV per atom above another structure of this formula, a measured one (COD 4121514) in space group Fm-3m."]}, "run_times": {"this_property": ["Our DFT code, r²SCAN single point (12 atoms, 108 k-points): 5 s on 4 vCPUs (AMD EPYC).", "Our DFT code, HSE06 single point (12 atoms, 72 k-points): 8 s on 16 vCPUs (AMD EPYC).", "Our DFT code, r²SCAN single point with band energies (12 atoms, 250 k-points, bands at 4 k-points): 6 s on 4 vCPUs (AMD EPYC).", "Our DFT code, r²SCAN DFPT Γ-point phonons, permittivity and Born charges with their ground state (12 atoms, 108 k-points, further k-points of its own for the field's response): 8 s on 16 vCPUs (AMD EPYC).", "pydefect, finite-size charge corrections, 22 runs: 2 to 4 s each on 4 vCPUs, summing to 56 s.", "Its runs, timed or not, include those on the perfect crystal, and any on an element, but not those behind its hull of competing phases."]}}